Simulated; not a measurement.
{"formula": "KNa2NiO2", "space_group": "P2_1/c", "property": "orbital make-up of the electronic states", "method": {"name": "r²SCAN, with Löwdin's projections of the states", "program": "our DFT code", "known_error": "In our tests on 61 crystals, our DFT code and VASP agreed within 0.05 eV on a centre and 1 point on a share nine times in ten, but another choice of orbitals often changes a share by 10 to 60% of itself, and typically moves a centre by 0.1 eV, or by 0.3 for an early metal's d and 0.7 for a metal's p."}, "notes": ["Our DFT code projects the states on free atoms' orbitals, made orthogonal by Löwdin's method, and our own script averages over energy, so counts and shares are approximate.", "A shell's centre is the mean energy of the middle 80% of its filled states, over all its element's atoms, and its marks are the means around their 10% and 90% points. Its count includes its share of the bonds, so a formally empty shell has one too.", "What a shell has below the lowest energy that is counted, as in the 2s bands of N, O and F, is left out, so its count can be short.", "Energies are from the valence-band top, and states are counted down to −12 eV, or −17 for K 3p. A shell may have gaps between its marks, so its centre is a mean and needn't be a level. Weight in a distant band can pull a mark far out, and the centre too.", "The shares of the highest filled and the lowest empty state are means over any states that are degenerate with them. Those within 0.3 eV can differ, since a flatter band nearby can outweigh that state.", "The rest of the states lies in shells that aren't named, such as most elements' outer s, or in no orbital, as between the atoms. Most metals' empty p shells aren't projected on, so their neighbours' counts and shares take in part of that weight.", "The remaining notes are on the crystal's structure and ground state.", "r²SCAN can choose the wrong magnetic order, or give one to a crystal that really has none."], "caution": "The crystal's structure or ground state is in some doubt; see the notes after the results.", "structure": {"cell": {"a": 5.752, "b": 12.409, "c": 6.253, "beta": 117.91}, "sites": [["K", "4e", 0.1227, 0.129, 0.3096], ["Na", "4e", 0.4377, 0.7465, 0.7119], ["Na", "4e", 0.4835, 0.0019, 0.7641], ["Ni", "4e", 0.0026, 0.1233, 0.7611], ["O", "4e", 0.3384, 0.6135, 0.9285], ["O", "4e", 0.3444, 0.1377, 0.9503]], "relaxed_in": "r²SCAN", "starting_structure": "a calculated one from the Materials Project"}, "values": {"filled_shells": {"K 3p": {"electrons_per_atom": 6.0, "centre_eV": -15.17, "lower_mark_eV": -15.2, "upper_mark_eV": -15.1}, "Ni 3d": {"electrons_per_atom": 8.5, "centre_eV": -1.9, "lower_mark_eV": -4.8, "upper_mark_eV": -0.4}, "O 2p": {"electrons_per_atom": 5.3, "centre_eV": -3.65, "lower_mark_eV": -5.2, "upper_mark_eV": -1.9}}, "shares_within_0.3_eV_of_the_valence_band_top_percent": {"Ni 3d": 69, "O 2p": 28, "the rest": 2}, "shares_within_0.3_eV_of_the_conduction_band_bottom_percent": {"Ni 3d": 78, "O 2p": 20, "the rest": 2}, "shares_of_the_highest_filled_state_percent": {"Ni 3d": 67, "O 2p": 31, "the rest": 2}, "shares_of_the_lowest_empty_state_percent": {"Ni 3d": 78, "O 2p": 19, "the rest": 2}}, "ground_state": {"method": "r²SCAN", "program": "our DFT code", "energy_above_hull_meV_per_atom": 21, "magnetic_order": "antiferromagnetic"}, "notes_on_the_results": {"notes": ["The highest energy at which K 3p holds most of the states is −15.12 eV, and the next band begins 9.55 eV above that.", "The remaining notes are on the crystal's structure and ground state.", "The crystal's relaxation began in space group Cmce with 24 atoms in the primitive cell, and didn't keep that symmetry.", "The pattern of the opposed spins is in doubt, since the order that was lowest in rougher runs seems to lack a change of structure by which the ground state gained.", "Without a U, the gap in r²SCAN of a compound with moments on an open d shell can be several times too narrow."]}, "run_times": {"this_property": ["Our DFT code, r²SCAN single point with density of states (48 atoms, 45 k-points, 300-point k-mesh for the density of states, spin-polarised): 28 min on 16 vCPUs (AMD EPYC)."]}}